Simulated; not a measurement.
{"property": "XPS core-level shifts at a defect", "host": "monoclinic ZrO₂", "formula": "ZrO2", "space_group": "P2_1/c", "defect": "Cl on a site of O next to Si on a site of Zr", "symbol": "Cl_O–Si_Zr(+1)", "charge": 1, "series": ["Core-level shifts of Si in monoclinic ZrO₂", "Core-level shifts of Cl in monoclinic ZrO₂", "Core-level shifts of the host's atoms around a guest on a site of O next to Si on a site of Zr in monoclinic ZrO₂"], "method": "Every value is calculated by DFT, and not measured, in the plane-wave PAW program VASP 6.6.1. The cell has 144 sites, on a lattice from r²SCAN in our DFT code, with one mean-value k-point, a cutoff of 410 eV and the PAW files Cl_GW, O, Si_GW and Zr_sv. The start is the lowest state of this charge in an earlier search of many sites, shapes and spins, in r²SCAN and HSE06. Its relaxation is in the meta-GGA r²SCAN, as a closed shell. That state's bonds, charges and core levels are used to choose at most three atoms, within 5.5 Å of the defect. On that structure, r²SCAN, the screened hybrid HSE06 and the GGA PBEsol give each one's binding energy as the difference of two total energies (ΔSCF), without and with a whole core hole. Its electron leaves the cell, the valence electrons relax, and the atoms and the other core electrons are held. The hole has no spin, and there is no spin–orbit coupling. Such an energy holds a constant of the PAW file, so only its shift is given, from a reference in the same supercell. Our own code aligns each cell with the perfect one by its far atoms' core levels, and takes out the potential of a charged defect's images, as Kumagai and Oba's point charges (Phys. Rev. B 89, 195205) in the crystal's calculated static permittivity. Bader charges are from critic2, with the smooth valence density summed in the whole density's basins, so they can differ from all-electron ones. The warm-ups start from neutral atoms' density, which in a charged cell draws a harmless warning from VASP's mixer (BRMIX).", "definitions": "A positive shift is to a higher binding energy. It's that between two peaks of one sample, with one Fermi level, in the limit of few defects. A defect that moves the Fermi level also moves all the peaks together, which isn't counted. A charged defect's own potential is counted, with no screening by free carriers or by a nearby defect of the other sign. The initial-state part is from the Kohn–Sham core level in the ground state, and the screening part is the rest, which is negative where the electrons screen the hole better than at the reference. The final state is the one that an SCF with a closed shell reached, and there are no satellites, widths or intensities. Few atoms lie beside a dilute defect, so a shift doesn't show that its peak could be seen. A small v is a vacancy.", "lab_check": "This method missed its lab check, whose mark was a mean miss of 25%. On 36 shifts of a host's atom with one or two known bonds changed, r²SCAN's mean miss was 0.63 eV, or 56% of the measured shifts' mean size (59% in HSE06 and 52% in PBEsol). Of the 34 that were measured at 0.3 eV or more, it gave 33 the right sign and 1 almost no shift, but it gave the smaller shift of Si–H in silicon the wrong sign. All are lines of O, C, Si, Ge or As, so no metal's line was checked, and none was measured at a lone defect in a bulk crystal. They are of the same bond at a surface, at an interface or in a film, where its strain, screening and charge differ. Our shift was too large in 13 of the 14 where our defect was charged (mostly O–H), and too small in 15 of the 22 where it was neutral. On 6 shifts between two forms of a guest, mostly in heavily doped or implanted samples, r²SCAN's mean miss was 2.55 eV (89%), with every sign right. Most of that miss is from two shifts in SiO₂ between forms of opposite charge, which it made about 2.5 times too large.", "known_error": "In our tests in r²SCAN, a cell about twice as large moved 35 shifts at 16 charged defects by a mean 0.02 eV (1.5% of their mean size) and at most 0.08, and 12 shifts at 6 neutral ones by a mean 0.04 eV (6%) and at most 0.15, at a deep defect in silicon. A cutoff of 600 eV with harder PAW files for the light elements moved 20 shifts by a mean 0.01 eV (0.7%). Like atoms' core levels in the perfect cells differ by up to 0.04 eV, and mostly by under 0.01, so a shift of under 0.1 eV means little. Searching 61 defects again, with three times the random moves, found a lower state at 7 of their 183 stable charges (4%).", "notes": ["A list of an atom's neighbours stops at twelve or fourteen, and may skip mere contacts, so more atoms can lie within its range of lengths.", "In our tests on a few gas molecules, the frozen core of this PAW file for Si made Si 2p shifts about 10% larger than all-electron ΔSCF's in PySCF with bonds to F or Cl, and about 20% with bonds to O."], "lines": [{"line": "Si 2p", "atom": "Si1", "which": "the defect's own Si", "neighbours_in_r²SCAN": "5 O at 1.71 to 1.86 Å and 1 Cl at 2.32 Å", "Bader_charge_in_r²SCAN_e": 3.17, "against": "the line of Si_Zr(0) in the same crystal", "shift_eV": {"r²SCAN": 0.36, "HSE06": 0.34, "PBEsol": 0.34}, "agreement_between_methods": "The three methods agree on the sign. They span 0.02 eV, or 6% of their mean size.", "parts_in_r²SCAN_eV": {"initial_state": 0.62, "screening": -0.26}, "alignment_and_images_included_in_r²SCAN_eV": 0.22, "reference_sites_in_r²SCAN": [{"neighbours": "4 O at 1.64 to 1.71 Å", "Bader_charge_e": 3.15}]}, {"line": "Cl 2p", "atom": "Cl2", "which": "the defect's own Cl", "neighbours_in_r²SCAN": "1 Si at 2.32 Å, 2 Zr at 2.52 to 2.54 Å and 7 O at 2.71 to 2.96 Å", "Bader_charge_in_r²SCAN_e": -0.72, "against": "the line of Cl_O(+1) in the same crystal", "shift_eV": {"r²SCAN": -0.26, "HSE06": -0.31, "PBEsol": -0.26}, "agreement_between_methods": "The three methods agree on the sign. They span 0.05 eV, or 18% of their mean size.", "parts_in_r²SCAN_eV": {"initial_state": -0.26, "screening": 0.0}, "alignment_and_images_included_in_r²SCAN_eV": -0.07, "reference_sites_in_r²SCAN": [{"neighbours": "5 Zr at 2.43 to 3.29 Å and 9 O at 2.64 to 3.04 Å", "Bader_charge_e": -0.68}]}, {"line": "O 1s", "atom": "O3", "which": "the O whose bonds the defect changes most, or one of several such, which is on or near a site of its own, 1.7 Å from the nearest part of the defect", "neighbours_in_r²SCAN": "1 Si at 1.71 Å and 3 Zr at 2.14 to 2.32 Å", "Bader_charge_in_r²SCAN_e": -1.48, "against": "the line of O on the same kind of site in the perfect crystal", "shift_eV": {"r²SCAN": 1.05, "HSE06": 1.05, "PBEsol": 1.01}, "shift_from_the_mean_line_of_all_its_sites_eV": {"r²SCAN": 1.28, "HSE06": 1.3, "PBEsol": 1.23}, "agreement_between_methods": "The three methods agree on the sign. They span 0.04 eV, or 4% of their mean size.", "parts_in_r²SCAN_eV": {"initial_state": 0.59, "screening": 0.46}, "alignment_and_images_included_in_r²SCAN_eV": 0.15, "reference_sites_in_r²SCAN": [{"is_this_atom's": true, "share": 0.5, "neighbours": "4 Zr at 2.15 to 2.27 Å", "Bader_charge_e": -1.36, "shift_from_the_mean_eV": 0.22}, {"share": 0.5, "neighbours": "3 Zr at 2.05 to 2.16 Å", "Bader_charge_e": -1.3, "shift_from_the_mean_eV": -0.22}]}], "structure_in_r²SCAN": {"shape": "One Si lies 0.68 Å from a 7-fold site of Zr, with 5 O at 1.71 to 1.86 Å and 1 Cl at 2.32 Å. One Cl lies 0.33 Å from a 3-fold site of O, with 1 Si at 2.32 Å, 2 Zr at 2.52 to 2.54 Å and 9 O at 2.71 to 3.06 Å. Those two atoms are 2.32 Å apart. The site of O that holds Cl is of kind 2 of 2, which has 3 Zr at 2.05 to 2.16 Å in the perfect crystal.", "largest_force_eV_per_Å": 0.03, "triplet_above_the_closed_shell_at_this_structure_and_k_point_eV": 4.24, "nearest_and_most_shifted_atoms": {"columns": "atom, x, y and z (Å from the defect's middle), Bader charge (e), and initial-state shift (eV; Cl 2p, O 1s, Si 2p and Zr 3d) from its own site in the perfect crystal, or for one of the defect's own atoms from its reference", "rows": ["Si1 0.581 0.855 -0.531 +3.17 +0.62", "Cl2 -0.581 -0.855 0.531 -0.72 -0.26", "O3 1.529 2.007 -1.373 -1.48 +0.59", "O4 -0.977 1.659 -0.480 -1.44 +0.27", "O5 1.191 1.550 1.006 -1.46 +0.10", "O6 -0.122 0.019 -1.987 -1.41 +0.35", "O7 1.894 -0.430 -0.833 -1.46 +0.12", "Zr8 -2.627 -2.309 0.373 +2.60 +0.23", "Zr9 0.091 -1.841 2.772 +2.62 +0.04", "O10 1.745 -0.921 1.926 -1.28 -0.46", "O11 -1.680 -2.883 2.220 -1.31 +0.16", "O12 -1.176 -0.345 3.377 -1.30 +0.11", "O13 -3.100 -0.745 -1.020 -1.35 +0.23", "O14 -1.294 -3.700 -0.337 -1.29 +0.22", "Zr15 -1.992 0.889 -2.303 +2.66 +0.22", "Zr16 3.194 0.850 -2.286 +2.66 +0.12", "Zr17 0.874 -1.701 -2.620 +2.66 +0.29", "O18 -3.485 1.940 -1.243 -1.36 +0.34", "O19 -3.643 -3.296 -1.246 -1.35 +0.31", "O20 -4.083 -3.365 1.389 -1.34 +0.33", "O21 0.745 -3.303 4.064 -1.35 +0.32"]}, "references": {"Cl_O(+1)": "One Cl lies 0.68 Å from a 3-fold site of O, with 3 Zr at 2.43 to 2.63 Å and 9 O at 2.64 to 3.04 Å. The site of O that holds Cl is of kind 2 of 2, which has 3 Zr at 2.05 to 2.16 Å in the perfect crystal.", "Si_Zr(0)": "One Si lies 0.75 Å from a 7-fold site of Zr, with 4 O at 1.64 to 1.71 Å."}, "primitive_cell_Å": ["5.1534 0.0000 -0.0098", "0.0000 5.2249 0.0000", "-0.8617 0.0000 5.2606"], "supercell_matrix": [[-1, -2, -1], [1, -2, 1], [-2, 1, 1]], "nearest_image_Å": 12.5}, "run_times": ["r²SCAN relaxation in VASP, with core levels and a triplet's single point, 3 runs (144 atoms): 1,117 to 2,804 s each on 16 vCPUs (AMD EPYC, Intel Xeon).", "r²SCAN relaxation of the perfect cell in VASP, with core levels and Bader charges (144 atoms): 405 s on 16 vCPUs (AMD EPYC).", "r²SCAN single point in VASP, and its Bader charges in critic2, 4 runs (144 atoms): 187 to 341 s each on 16 vCPUs (AMD EPYC).", "r²SCAN single points without a core hole and with each, in VASP, from a semilocal warm-up, 4 runs (144 atoms): 296 to 1,095 s each on 16 vCPUs (AMD EPYC, Intel Xeon).", "HSE06 single point without a core hole, in VASP, from a semilocal warm-up, 4 runs (144 atoms): 642 to 1,351 s each on 16 vCPUs (AMD EPYC, Intel Xeon).", "HSE06 single point with a core hole, in VASP, from a semilocal warm-up, 7 runs (144 atoms): 1,001 to 1,559 s each on 16 vCPUs (AMD EPYC, Intel Xeon).", "PBEsol single points without a core hole and with each, in VASP, from a semilocal warm-up, 4 runs (144 atoms): 167 to 523 s each on 16 vCPUs (AMD EPYC, Intel Xeon).", "PBEsol single point without a core hole, in VASP, from a semilocal warm-up (144 atoms): 140 s on 16 vCPUs (AMD EPYC)."]}